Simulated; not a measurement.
{"formula": "RhIr2InB", "space_group": "P4/mmm", "property": "relaxed structure and formation energy", "method": {"name": "r²SCAN", "program": "our DFT code", "known_error": "On alloys and other crystals with few anions or none in our tests, it missed measured formation enthalpies by 0.05 eV per atom and volumes by 1.5% on average. Its competing phases and elements may have used any of our builds. Put on one zero, their energies agreed within 0.13 meV per atom in nine of ten, but about one magnetic run in fifty ended in another state."}, "notes": ["A learned potential took the relaxation's first steps, and DFT finished it. No distortion of lower symmetry was looked for, except any that an order of spins or orbitals brings, so the crystal may be unstable against one.", "The values with spin–orbit coupling rest on a further run, with no atom moved. All the others leave it out. In our tests on six compounds, our DFT code and VASP differed by 0.01 eV per atom on average in the coupling's effect on the formation energy.", "The hull is built from a list of measured and predicted phases of these elements, in the same method. Most of those were relaxed by a learned potential and then loosely by DFT, which in a few left the potential's cell as it was.", "In our tests the cohesive energies of 22 transition metals missed by 0.4 eV per atom on average, and a compound carries its elements' errors in proportion.", "The states at the Fermi level are averaged over about 0.1 eV.", "Our list of phases has no other structure of this formula, so none was compared."], "values": {"formation_energy_eV_per_atom": -0.249, "energy_above_hull_meV_per_atom": 78, "cohesive_energy_eV_per_atom": 5.9, "band_gap_eV": 0.0, "states_at_fermi_level_per_eV_per_atom": 0.52, "unenhanced_sommerfeld_coefficient_mJ_per_K2_per_mol_of_atoms": 1.22, "density_g_per_cm3": 14.46, "volume_Å3_per_atom": 14.08, "magnetic_order": "none", "formation_energy_with_spin_orbit_eV_per_atom": -0.225, "band_gap_with_spin_orbit_eV": 0.0, "states_at_fermi_level_with_spin_orbit_per_eV_per_atom": 0.59, "dimensions_of_bonding": 3, "is_polar": false, "nearest_neighbours_Å": {"Ir–B": 2.06, "Rh–B": 2.07, "Rh–In": 2.92}, "neighbours": {"Rh": "2 B at 2.07 Å (180° apart), 4 In at 2.92 Å and 8 Ir at 2.92 Å", "Ir": "2 B at 2.06 Å (180° apart), 4 Ir at 2.92 Å, 4 Rh at 2.92 Å and 4 In at 2.92 Å", "In": "4 Rh at 2.92 Å and 8 Ir at 2.92 Å [cuboctahedron]", "B": "4 Ir at 2.06 Å and 2 Rh at 2.07 Å [BIr₄Rh₂ octahedron]"}, "lowest_mixture_of_other_formulas": [{"formula": "Ir2B", "space_group": "P2_1/m", "share_of_atoms": 0.6, "formation_energy_eV_per_atom": -0.202, "structure_is_from": "our own calculations"}, {"formula": "RhIn", "space_group": "Pm-3m", "share_of_atoms": 0.4, "formation_energy_eV_per_atom": -0.515, "structure_is_from": "the Materials Project"}], "energy_above_that_mixture_meV_per_atom": 78}, "structure": {"cell": {"a": 4.124, "c": 4.139}, "sites": [["Rh", "1a", 0, 0, 0], ["Ir", "2e", 0, 0.5, 0.5], ["In", "1c", 0.5, 0.5, 0], ["B", "1b", 0, 0, 0.5]], "relaxed_in": "r²SCAN", "before_relaxation": {"source": "a calculated one from the Alexandria database", "space_group": "P4/mmm", "cell": {"a": 4.162, "c": 4.18}, "sites": [["Rh", "1a", 0, 0, 0], ["Ir", "2e", 0, 0.5, 0.5], ["In", "1c", 0.5, 0.5, 0], ["B", "1b", 0, 0, 0.5]]}}, "notes_on_the_results": {"notes": ["The formation energy is relative to fcc Rh, fcc Ir, tetragonal In and α-rhombohedral B.", "No lower state came from starting with parallel or opposed spins."]}, "run_times": {"relaxation_and_ground_state": ["The learned potential PET-MAD, first guess at the structure, which DFT may not use (5 atoms): 15 s on 4 vCPUs (AMD EPYC).", "Our DFT code, r²SCAN single point, 10 runs: from 7 s (5 atoms, 432 k-points, light settings) to 33 s (10 atoms, 216 k-points, spin-polarised, light settings) on 4 vCPUs (Intel Xeon), summing to 2.5 min.", "Our DFT code, r²SCAN relaxation (5 atoms, 588 k-points, 4 steps): 12 s on 4 vCPUs (Intel Xeon).", "Our DFT code, r²SCAN single point with band energies (5 atoms, 588 k-points, bands at 270 k-points): 16 s on 4 vCPUs (Intel Xeon).", "Our DFT code, r²SCAN single point with density of states (5 atoms, 250 k-points, 2,000-point k-mesh for the density of states): 14 s on 4 vCPUs (Intel Xeon).", "Our DFT code, r²SCAN+SOC single point with density of states (5 atoms, 250 k-points, 2,000-point k-mesh for the density of states): 12 s on 16 vCPUs (Intel Xeon).", "Together these used 17 vCPU-minutes."]}}